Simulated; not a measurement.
{"formula": "Nb2O5", "space_group": "C2/c", "property": "infrared spectrum", "method": {"name": "r²SCAN, from the harmonic vibrations at Γ and the Born charges", "program": "dft", "known_error": "In our tests of r²SCAN on 200 measured infrared and Raman lines of 41 crystals, half of the frequencies were within 1.6% and nine in ten within 7%, soft ones worst, but no intensity was compared with a measurement."}, "notes": ["By symmetry, the optical modes are 10Ag + 11Bg, seen in Raman spectra alone; and 9Au + 9Bu, seen in infrared spectra alone.", "The lines are at their harmonic, transverse frequencies. Stability away from Γ wasn't calculated. Only some are described one by one, mostly the strongest. Intensities are areas, averaged over directions and for a mole of the formula as it's written. A relative one has the largest as 100, and is null where symmetry forbids the line. Brackets give the direction of the field that is absorbed. Only the main shares of the kinetic energy are given. A line with no motion named may still stretch bonds.", "The remaining notes are on the crystal's structure and ground state.", "In a wide-gap oxide of Ti, V, Nb, Ta, Mo or W, the gap in r²SCAN is typically 0 to 15% below the measured edge of absorption, by our tests."], "caution": "Some of these results are doubtful; see the notes after them.", "structure": {"cell": {"a": 12.795, "b": 4.893, "c": 5.578, "beta": 104.56}, "sites": [["Nb", "8f", 0.1403, 0.2423, 0.251], ["O", "4e", 0, 0.1057, 0.25], ["O", "8f", 0.1099, 0.4453, 0.9733], ["O", "8f", 0.2055, 0.07, 0.628]], "relaxed_in": "r²SCAN", "starting_structure": "a measured one from the Crystallography Open Database"}, "values": {"infrared_active_lines": 18, "strongest_line_cm-1": 738, "its_intensity_km_per_mol": 1928, "total_intensity_km_per_mol": 14602, "highest_polar_longitudinal_frequency_cm-1": 973, "lines": [{"frequency_cm-1": 103, "symmetry": "Bg", "relative_intensity": null, "raman_active": true, "kinetic_energy": "Nb 93%"}, {"frequency_cm-1": 194, "symmetry": "Bu (⊥ b)", "relative_intensity": 78, "raman_active": false, "kinetic_energy": "O 88%"}, {"frequency_cm-1": 220, "symmetry": "Bu (⊥ b)", "relative_intensity": 79, "raman_active": false, "kinetic_energy": "O 84%, Nb 16%"}, {"frequency_cm-1": 281, "symmetry": "Au (∥ b)", "relative_intensity": 56, "raman_active": false, "kinetic_energy": "O 69%, Nb 31%"}, {"frequency_cm-1": 316, "symmetry": "Bu (⊥ b)", "relative_intensity": 58, "raman_active": false, "kinetic_energy": "O 81%, Nb 19%"}, {"frequency_cm-1": 424, "symmetry": "Bu (⊥ b)", "relative_intensity": 67, "raman_active": false, "kinetic_energy": "O 97%", "motion": "stretches Nb–O"}, {"frequency_cm-1": 467, "symmetry": "Bu (⊥ b)", "relative_intensity": 98, "raman_active": false, "kinetic_energy": "O 95%", "motion": "stretches Nb–O"}, {"frequency_cm-1": 490, "symmetry": "Au (∥ b)", "relative_intensity": 43, "raman_active": false, "kinetic_energy": "O 84%, Nb 16%", "motion": "stretches Nb–O"}, {"frequency_cm-1": 738, "symmetry": "Bu (⊥ b)", "relative_intensity": 100, "raman_active": false, "kinetic_energy": "O 86%", "motion": "stretches Nb–O"}, {"frequency_cm-1": 936, "symmetry": "Bg", "relative_intensity": null, "raman_active": true, "kinetic_energy": "O 97%", "motion": "stretches Nb–O"}], "all_absorbing_lines_cm-1": [194, 201, 220, 242, 253, 281, 296, 316, 324, 389, 424, 438, 462, 467, 490, 738, 800, 899], "their_relative_intensities": [78, 11, 79, 32, 8, 56, 6, 58, 5, 19, 67, 36, 9, 98, 43, 100, 23, 30]}, "ground_state": {"method": "r²SCAN", "program": "dft", "energy_above_hull_meV_per_atom": 0, "magnetic_order": "none"}, "notes_on_the_results": {"notes": ["The second strongest line, at 467 cm⁻¹, is 98% as strong as the strongest, so a small error could make them change places.", "The Born charges, as means over directions and each element's atoms, are 7.11 for Nb and −2.84 for O."]}, "run_times": {"this_property": ["r²SCAN DFPT Γ-point phonons, permittivity and Born charges with their ground state (14 atoms, 60 k-points, 96-point k-mesh for the field's response in a reduced basis): 2.9 min on 16 vCPUs (AMD EPYC)."]}}